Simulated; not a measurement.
{"formula": "LaYSn", "space_group": "I4/mmm", "property": "optical response and colour of a metal", "method": {"name": "r²SCAN", "program": "dft", "known_error": "In our tests on 21 metals, its reflectance near 633 nm missed the measured one by 4 percentage points in the median, but by 19 to 28 in copper, TiN and AuAl₂, and in an earlier test by 38 in VN."}, "notes": ["The spectrum is that of independent particles, without local fields or spin–orbit coupling. The free electrons' damping isn't calculated, but taken as 0.1 eV. The transitions between bands are smeared by 0.1 eV, and their lifetimes, which would smooth peaks and dips, are left out.", "A reflectance is a flat surface's at normal incidence, and the colour is that of its mirror reflection in daylight. They and ε are means over polarisations. The film is free-standing and has that mean ε, and the sunlight is AM1.5G. The sphere is far smaller than the wavelength, and a value for a range is a mean over photon energy.", "These are the figures of the magnetic order that is given, and can change much with that order. The plasma energy and colour can be far off if the moments are false. r²SCAN misplaces the f levels of La, so the transitions from or to them are unreliable.", "The lowest plasmon is taken as the first energy at which ε₁ rises through zero with an ε₂ under 2, or under 5 if that zero is sharp. The strongest peak of energy loss can lie far higher. Over 8 eV ε₁ often grazes zero, so the plasmon can be many eV wide, and another zero could have counted. Its energy hasn't been tested against measurement.", "The remaining notes are on the crystal's structure and ground state.", "r²SCAN can give a metal moments that are too large, or that the real one lacks, and can choose the wrong order."], "structure": {"cell": {"a": 4.732, "c": 17.424}, "sites": [["La", "4e", 0, 0, 0.1782], ["Y", "4c", 0, 0.5, 0], ["Sn", "4e", 0, 0, 0.3722]], "relaxed_in": "r²SCAN", "starting_structure": "a calculated one from the Alexandria database"}, "values": {"unscreened_plasma_energy_of_free_electrons_eV": 1.97, "least_unscreened_plasma_energy_over_polarisations_eV": 1.19, "polarisation_of_plasmon_and_onset": "across c", "lowest_plasmon_eV": 12.48, "interband_onset_eV": null, "reflectance_percent": {"450 nm": 40, "550 nm": 44, "633 nm": 51, "650 nm": 51}, "permittivity_at_633_nm": {"ε1": -0.12, "ε2": 17}, "interband_ε2": {"0.5 eV": 22, "0.75 eV": 18, "1 eV": 16, "1.25 eV": 19, "1.5 eV": 21, "2 eV": 16, "3 eV": 10, "5 eV": 8.3}, "plasmonic_quality_−ε1/ε2_at_633_nm": 0.01, "colour_CIELAB": {"L*": 73, "a*": 4, "b*": 5, "C*": 7}, "sunlight_absorbed_by_an_opaque_piece_percent": 53, "daylight_through_a_10_nm_film_percent": 34, "width_of_hyperbolic_range_eV": 0.0, "absorption_of_a_small_sphere_in_water_um2_per_um3": {"400 to 700 nm": 18, "700 to 1350 nm": 5.0}, "mean_interband_ε2_from_800_to_2500_nm": 19}, "ground_state": {"method": "r²SCAN", "program": "dft", "energy_above_hull_meV_per_atom": 0, "magnetic_order": "ferromagnetic"}, "notes_on_the_results": {"notes": ["The free electrons' plasma energy is 1.97 eV (2.3 across c and 1.2 along c). The plasmon is given for light polarised across c, where the crystal conducts best. That polarisation's ε₁ first rises through zero at 0.46 eV, but with an ε₂ of 24 that is too damped to count as a plasmon. The lowest zero that is sharp, or has little loss, is the plasmon at 12.48 eV.", "Up to 8 eV, the mean ε₂ of the transitions between bands has local peaks of 21 at 1.6 eV and 11 at 4.6 eV. For light polarised across c, the ε₂ of the transitions between bands is already over 1 at 0.3 eV, the lowest energy that is looked at, so no onset is given. A clear window, in which it stays under 1 just above the plasmon, is looked for only where the plasmon lies under 5 eV.", "At 633 nm, by axis, ε is 2.3 + 15i across c and −4.9 + 20i along c. Depending on the polarisation, it reflects 47% across c and 59% along c, a contrast of 12 points.", "Between 0.5 and 5 eV, a small sphere of it in water absorbs with its most prominent peak at 3.76 eV, where its cross-section for each volume is 42 μm² per μm³ and ε is −0.41 + 6.5i for the polarisation that absorbs most. By 5 eV that cross-section has risen further, to 54. The sphere's plasmon needs ε₁ near −3.5 and a small ε₂.", "From 4.64 eV to 5.88 eV, ε₁ is negative for one polarisation and positive for another, and that is the widest of several such stretches. But to count as hyperbolic it has to be larger in size than ε₂ in both, and no such range is 0.05 eV wide. Within that stretch it comes nearest at 5.26 eV, where ε is −2.6 + 8.8i across c and 2.0 + 6.9i along c."]}, "run_times": {"this_property": ["r²SCAN single point with independent-particle optics (6 atoms, 512 k-points, 125 bands, k·p interpolation between the k-points, spin-polarised): 2.7 min on 4 vCPUs (AMD EPYC)."]}}